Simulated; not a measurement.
{"formula": "Mg5Pd2Au", "space_group": "Pbam", "property": "relaxed structure and formation energy", "method": {"name": "r²SCAN", "program": "dft", "known_error": "On alloys and other crystals with few anions or none in our tests, it missed measured formation enthalpies by 0.05 eV per atom and volumes by 1.5% on average. Its competing phases and elements may have used any of our builds. Put on one zero, their energies agreed within 0.13 meV per atom in nine of ten, but about one magnetic run in fifty ended in another state."}, "notes": ["A learned potential took the relaxation's first steps, and DFT finished it. No distortion of lower symmetry was looked for, except any that an order of spins or orbitals brings, so the crystal may be unstable against one.", "The values with spin–orbit coupling rest on a further run, with no atom moved. All the others leave it out.", "The hull is built from a list of measured and predicted phases of these elements, in the same method. Most of those were relaxed by a learned potential and then loosely by DFT, which in a few left the potential's cell as it was.", "In our tests the cohesive energies of 22 transition metals missed by 0.4 eV per atom on average, and a compound carries its elements' errors in proportion.", "The states at the Fermi level are averaged over about 0.1 eV.", "A label such as Mg1 counts that element's sites, in the structure's order.", "The formation energy is relative to hcp Mg, fcc Pd (ferromagnetic in r²SCAN, unlike the real metal; the moments lower that metal by about 10 meV per Pd atom) and fcc Au.", "Our list of phases has no other structure of this formula, so none was compared."], "structure": {"cell": {"a": 5.676, "b": 11.09, "c": 4.446}, "sites": [["Mg", "2a", 0, 0, 0], ["Mg", "4g", 0.1147, 0.265, 0], ["Mg", "4h", 0.1771, 0.6091, 0.5], ["Pd", "4h", 0.1547, 0.859, 0.5], ["Au", "2c", 0, 0.5, 0]], "relaxed_in": "r²SCAN", "before_relaxation": {"source": "a calculated one from the Alexandria database", "space_group": "Pbam", "cell": {"a": 5.718, "b": 11.19, "c": 4.486}, "sites": [["Mg", "2a", 0, 0, 0], ["Mg", "4g", 0.116, 0.2649, 0], ["Mg", "4h", 0.1763, 0.6087, 0.5], ["Pd", "4h", 0.152, 0.8577, 0.5], ["Au", "2c", 0, 0.5, 0]]}}, "values": {"formation_energy_eV_per_atom": -0.533, "energy_above_hull_meV_per_atom": 43, "cohesive_energy_eV_per_atom": 3.05, "band_gap_eV": 0.0, "states_at_fermi_level_per_eV_per_atom": 0.28, "unenhanced_sommerfeld_coefficient_mJ_per_K2_per_mol_of_atoms": 0.67, "density_g_per_cm3": 6.31, "volume_Å3_per_atom": 17.49, "magnetic_order": "none", "formation_energy_with_spin_orbit_eV_per_atom": -0.536, "band_gap_with_spin_orbit_eV": 0.0, "states_at_fermi_level_with_spin_orbit_per_eV_per_atom": 0.28, "dimensions_of_bonding": 3, "is_polar": false, "nearest_neighbours_Å": {"Mg–Au": 2.69, "Mg–Pd": 2.73}, "neighbours": {"Mg1": "2 Au at 2.84 Å, 4 Pd at 2.86 Å and 6 Mg (2 at 3.01 and 4 at 3.12 Å)", "Mg2": "1 Au at 2.69 Å, 4 Pd (2 at 2.78 and 2 at 3.03 Å) and 7 Mg at 2.86 to 3.10 Å", "Mg3": "2 Au at 2.72 Å, 4 Pd at 2.73 to 2.99 Å and 7 Mg at 3.05 to 3.15 Å", "Pd": "10 Mg at 2.73 to 3.03 Å", "Au": "8 Mg (2 at 2.69, 4 at 2.72 and 2 at 2.84 Å) [cube]"}, "shortest_distances_of_other_pairs_Å": {"Pd–Au": 3.35, "Pd–Pd": 3.59}, "lowest_mixture_of_other_formulas": [{"formula": "Mg3Au", "space_group": "P6_3cm", "share_of_atoms": 0.5, "formation_energy_eV_per_atom": -0.434, "structure_is_from": "the Materials Project"}, {"formula": "MgPd", "space_group": "Pm-3m", "share_of_atoms": 0.5, "formation_energy_eV_per_atom": -0.717, "structure_is_from": "the Materials Project"}], "energy_above_that_mixture_meV_per_atom": 43}, "notes_on_the_results": {"notes": ["No lower state came from starting with parallel spins."]}, "run_times": {"relaxation_and_ground_state": ["The learned potential PET-MAD, first guess at the structure, which DFT may not use (16 atoms): 14 s on 4 vCPUs (Intel Xeon).", "r²SCAN single point, 2 runs (16 atoms): 16 s (40 k-points, spin-polarised) and 16 s (126 k-points, light settings) on 4 vCPUs (AMD EPYC).", "r²SCAN single point, 3 runs (16 atoms): from 9 s to 11 s (both of those: 126 k-points, spin-polarised, light settings) on 16 vCPUs (AMD EPYC), summing to 31 s.", "r²SCAN relaxation, 2 runs (16 atoms): 14 s (140 k-points, 6 steps) and 21 s (336 k-points, 5 steps) on 16 vCPUs (AMD EPYC).", "r²SCAN single point with band energies (16 atoms, 168 k-points, bands at 177 k-points): 15 s on 16 vCPUs (AMD EPYC).", "r²SCAN single point with density of states (16 atoms, 64 k-points, 512-point k-mesh for the density of states): 13 s on 16 vCPUs (AMD EPYC).", "r²SCAN+SOC single point with density of states (16 atoms, 64 k-points, 512-point k-mesh for the density of states): 51 s on 16 vCPUs (AMD EPYC).", "Together these used 42 vCPU-minutes."]}}